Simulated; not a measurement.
{"formula": "MgAgSn2", "space_group": "P4/mmm", "property": "Bader charges", "method": {"name": "r²SCAN, with Bader's analysis of the density", "program": "our DFT code", "known_error": "In our tests on over 100 crystals, our DFT code's and VASP's mean charges of an element differed by 0.01 e in the median, and by about 0.3 e at most, in perchlorates, where our DFT code's match a calculation with all the electrons."}, "notes": ["A Bader charge is not an oxidation state: in a salt it's usually smaller, and in an alloy it also counts how the atoms share the space.", "Our own script averages the atoms' charges, and gives any maximum of the density on a bond between two like atoms of a non-metal or metalloid to those atoms.", "Electrons between the atoms, as in an electride, count as an atom's unless the density has a maximum there.", "The values leave out spin–orbit coupling.", "The remaining notes are on the crystal's structure and ground state.", "r²SCAN puts grey tin, the reference for Sn, about 0.1 eV per atom too far below white tin, the metal (against the real difference in Mehl et al., arXiv:2010.07168). So a metal's formation energy can be about 0.1 eV too high for each Sn atom, as our fit to measured intermetallics also finds, with a wide scatter. That changes its energy above the hull only where elemental Sn is a competing phase."], "structure": {"cell": {"a": 4.566, "c": 4.312}, "sites": [["Mg", "1a", 0, 0, 0], ["Ag", "1c", 0.5, 0.5, 0], ["Sn", "2e", 0, 0.5, 0.5]], "relaxed_in": "r²SCAN", "starting_structure": "a calculated one from the Alexandria database"}, "values": {"mean_charges_e": {"Mg": 1.54, "Ag": -0.42, "Sn": -0.56}, "mean_basin_volumes_Å3": {"Mg": 7.2, "Ag": 23.2, "Sn": 29.7}}, "ground_state": {"method": "r²SCAN", "program": "our DFT code", "energy_above_hull_meV_per_atom": 149, "magnetic_order": "none"}, "run_times": {"this_property": ["Our DFT code, r²SCAN single point with Bader charges (4 atoms, 2,200 k-points): 16 s on 4 vCPUs (AMD EPYC)."]}}